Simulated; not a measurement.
{"formula": "Ti4V2Zn3C3", "space_group": "C2/c", "property": "orbital make-up of the electronic states", "method": {"name": "r²SCAN, with Löwdin's projections of the states", "program": "our DFT code", "known_error": "In our tests on 61 crystals, our DFT code and VASP agreed within 0.05 eV on a centre and 1 point on a share nine times in ten, but another choice of orbitals often changes a share by 10 to 60% of itself, and typically moves a centre by 0.1 eV, or by 0.3 for an early metal's d and 0.7 for a metal's p."}, "notes": ["Our DFT code projects the states on free atoms' orbitals, made orthogonal by Löwdin's method, and our own script averages over energy, so counts and shares are approximate.", "A shell's centre is the mean energy of the middle 80% of its filled states, over all its element's atoms, and its marks are the means around their 10% and 90% points. Its count includes its share of the bonds, so a formally empty shell has one too.", "In our tests against measurement (in arXiv:1505.05245 and arXiv:2007.11150), r²SCAN put the d states of Zn and Cd 1.6 to 3.2 eV too high.", "Energies are from the Fermi level, and states are counted down to −17 eV. A shell may have gaps between its marks, so its centre is a mean and needn't be a level. Weight in a distant band can pull a mark far out, and the centre too.", "Densities of states are of both spins, and are converged to about 5%, except beside narrow peaks and in dips. Those at the Fermi level are averaged over about 0.1 eV, so beside a steep edge they take in its tail.", "The rest of the states lies in shells that aren't named, such as most elements' outer s, or in no orbital, as between the atoms. Most metals' empty p shells aren't projected on, so their neighbours' counts and shares take in part of that weight."], "structure": {"cell": {"a": 9.036, "b": 5.217, "c": 13.558, "beta": 103.08}, "sites": [["Ti", "8f", 0.1139, 0.0791, 0.0895], ["Ti", "8f", 0.2174, 0.0855, 0.4105], ["V", "8f", 0.0594, 0.4148, 0.9239], ["Zn", "4e", 0, 0.8724, 0.25], ["Zn", "8f", 0.1442, 0.4387, 0.2492], ["C", "4c", 0.25, 0.25, 0], ["C", "8f", 0.0823, 0.2533, 0.5]], "relaxed_in": "r²SCAN", "starting_structure": "a calculated one from the Open Quantum Materials Database"}, "values": {"filled_shells": {"Ti 3d": {"electrons_per_atom": 2.9, "centre_eV": -2.23, "lower_mark_eV": -6.5, "upper_mark_eV": -0.4}, "V 3d": {"electrons_per_atom": 3.9, "centre_eV": -2.21, "lower_mark_eV": -5.9, "upper_mark_eV": -0.4}, "Zn 3d": {"electrons_per_atom": 9.9, "centre_eV": -6.91, "lower_mark_eV": -7.3, "upper_mark_eV": -6.6}, "C 2p": {"electrons_per_atom": 3.4, "centre_eV": -3.84, "lower_mark_eV": -5.3, "upper_mark_eV": -2.6}}, "states_at_the_fermi_level_per_eV_per_atom": 0.46, "mean_states_per_eV_per_atom_in_ranges_from_the_fermi_level": {"−1.5 to 0 eV": 0.73, "−0.3 to 0 eV": 0.49, "0 to 0.3 eV": 0.55, "0 to 1.5 eV": 0.6}, "shares_at_the_fermi_level_percent": {"Ti 3d": 54, "V 3d": 29, "C 2p": 3, "Zn 3d": 1, "the rest": 14}, "states_at_the_fermi_level_per_eV_per_atom_of_its_element": {"Ti 3d": 0.73, "V 3d": 0.79, "Zn 3d": 0.016, "C 2p": 0.056}}, "ground_state": {"method": "r²SCAN", "program": "our DFT code", "energy_above_hull_meV_per_atom": 39, "magnetic_order": "none"}, "notes_on_the_results": {"notes": ["Within 1.5 eV of the Fermi level the density of states, per eV and atom and averaged over about 0.1 eV, is highest (1.01) at −0.70 eV. It stays above half of that from −1.43 to −0.18 eV. Within 1.5 eV of the Fermi level it is lowest (0.37) at +0.65 eV."]}, "run_times": {"this_property": ["Our DFT code, r²SCAN single point with density of states (24 atoms, 8×8×8 k-mesh, 15×15×15 k-mesh for the density of states): 4.5 min on 16 vCPUs (AMD EPYC)."]}}